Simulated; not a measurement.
{"formula": "YbMn6Ge6", "space_group": "Amm2", "property": "Bader charges", "method": {"name": "r²SCAN, with Bader's analysis of the density", "program": "our DFT code", "known_error": "In our tests on over 100 crystals, our DFT code's and VASP's mean charges of an element differed by 0.01 e in the median, and by about 0.3 e at most, in perchlorates, where our DFT code's match a calculation with all the electrons."}, "notes": ["Sites are numbered by element in the order of the structure's list, and are given only where an element's atoms differ by 0.05 e or more.", "A Bader charge is not an oxidation state: in a salt it's usually smaller, and in an alloy it also counts how the atoms share the space.", "Our own script averages the atoms' charges, and gives any maximum of the density on a bond between two like atoms of a non-metal or metalloid to those atoms.", "Electrons between the atoms, as in an electride, count as an atom's unless the density has a maximum there.", "The values leave out spin–orbit coupling.", "The remaining notes are on the crystal's structure and ground state.", "r²SCAN binds trivalent Yb too weakly, by about 0.6 eV for each Yb atom beyond its usual error, and divalent YbCl₂ by 0.4, in our tests against measurement. It also puts Yb's filled 4f levels too high, which narrows the gap of a compound of divalent Yb or closes it.", "r²SCAN can give a metal moments that are too large, or that the real one lacks, and can choose the wrong order.", "r²SCAN's large moments on Mn made several metals' volumes over 5% too large in our tests."], "caution": "The crystal's structure or ground state is in some doubt; see the notes after the results.", "values": {"mean_charges_e": {"Yb": 1.38, "Mn": 0.4, "Ge": -0.63}, "charges_of_unlike_sites_e": {"Mn1": 0.44, "Mn2": 0.38, "Ge1": -0.94, "Ge2": -0.89, "Ge3": -0.49, "Ge4": -0.44, "Ge5": -0.5}, "mean_basin_volumes_Å3": {"Yb": 15.0, "Mn": 12.3, "Ge": 18.9}}, "structure": {"cell": {"a": 8.126, "b": 5.386, "c": 9.246}, "sites": [["Yb", "2a", 0, 0, 0], ["Mn", "4c", 0.2587, 0, 0.4988], ["Mn", "8f", 0.248, 0.2492, 0.2505], ["Ge", "2a", 0, 0, 0.3359], ["Ge", "2a", 0, 0, 0.661], ["Ge", "2b", 0.5, 0, 0.3211], ["Ge", "2b", 0.5, 0, 0.6745], ["Ge", "4c", 0.3458, 0, 0.0053]], "relaxed_in": "r²SCAN", "starting_structure": "a calculated one from the Materials Project"}, "ground_state": {"method": "r²SCAN", "program": "our DFT code", "energy_above_hull_meV_per_atom": 50, "magnetic_order": "antiferromagnetic"}, "notes_on_the_results": {"notes": ["The remaining notes are on the crystal's structure and ground state.", "The crystal's structure is within 0.1 Å of space group Cmmm.", "The crystal's relaxation began in space group P6/mmm with 13 atoms in the primitive cell, and didn't keep that symmetry.", "Spin–orbit coupling takes the ground state's density of states at the Fermi level from 0.40 to 0.71 per eV per atom. So large a change may come from a sharp peak, and is then unreliable."]}, "run_times": {"this_property": ["Our DFT code, r²SCAN single point with Bader charges (26 atoms, 300 k-points, spin-polarised): 13 min on 16 vCPUs (AMD EPYC)."]}}